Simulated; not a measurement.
{"formula": "Y4Pd", "space_group": "I-42d", "property": "orbital make-up of the electronic states", "method": {"name": "r²SCAN, with Löwdin's projections of the states", "program": "our DFT code", "known_error": "In our tests on 61 crystals, our DFT code and VASP agreed within 0.05 eV on a centre and 1 point on a share nine times in ten, but another choice of orbitals often changes a share by 10 to 60% of itself, and typically moves a centre by 0.1 eV, or by 0.3 for an early metal's d and 0.7 for a metal's p."}, "notes": ["Our DFT code projects the states on free atoms' orbitals, made orthogonal by Löwdin's method, and our own script averages over energy, so counts and shares are approximate.", "A shell's centre is the mean energy of the middle 80% of its filled states, over all its element's atoms, and its marks are the means around their 10% and 90% points. Its count includes its share of the bonds, so a formally empty shell has one too.", "Energies are from the Fermi level, and states are counted down to −12 eV, or −17 for Y 4d. A shell may have gaps between its marks, so its centre is a mean and needn't be a level. Weight in a distant band can pull a mark far out, and the centre too.", "Densities of states are of both spins, and are converged to about 5%, except beside narrow peaks and in dips. Those at the Fermi level are averaged over about 0.1 eV, so beside a steep edge they take in its tail.", "The rest of the states lies in shells that aren't named, such as most elements' outer s, or in no orbital, as between the atoms. Most metals' empty p shells aren't projected on, so their neighbours' counts and shares take in part of that weight.", "The d shell of Y is wide enough to take in part of the neighbours' states, so its weight in the filled states and at the Fermi level can be too high."], "caution": "The crystal's structure or ground state is in some doubt; see the notes after the results.", "structure": {"cell": {"a": 8.78, "c": 7.907}, "sites": [["Y", "16e", 0.0345, 0.2015, 0.3439], ["Pd", "4a", 0, 0, 0]], "relaxed_in": "r²SCAN", "starting_structure": "a calculated one from the Alexandria database"}, "values": {"filled_shells": {"Y 4d": {"electrons_per_atom": 2.0, "centre_eV": -1.21, "lower_mark_eV": -3.6, "upper_mark_eV": -0.2}, "Pd 4d": {"electrons_per_atom": 9.2, "centre_eV": -3.95, "lower_mark_eV": -4.2, "upper_mark_eV": -3.6}}, "states_at_the_fermi_level_per_eV_per_atom": 0.91, "mean_states_per_eV_per_atom_in_ranges_from_the_fermi_level": {"−1.5 to 0 eV": 0.89, "−0.3 to 0 eV": 1.19, "0 to 0.3 eV": 0.95, "0 to 1.5 eV": 1.32}, "shares_at_the_fermi_level_percent": {"Y 4d": 81, "Pd 4d": 2, "the rest": 17}, "states_at_the_fermi_level_per_eV_per_atom_of_its_element": {"Y 4d": 0.92, "Pd 4d": 0.099}}, "ground_state": {"method": "r²SCAN", "program": "our DFT code", "energy_above_hull_meV_per_atom": 95, "magnetic_order": "ferromagnetic", "kind_of_order_is_decided_in_this_method": false}, "notes_on_the_results": {"notes": ["Within 1.5 eV of the Fermi level the density of states, per eV and atom and averaged over about 0.1 eV, is highest (1.70) at +1.35 eV. Within 1.5 eV of the Fermi level it is lowest (0.65) at −1.00 eV.", "The remaining notes are on the crystal's structure and ground state.", "DFT often gives a metal weak moments that the real one lacks, so this one's may not be real."]}, "run_times": {"this_property": ["Our DFT code, r²SCAN single point with density of states, 2 runs (10 atoms, 6×6×6 k-mesh, 11×11×11 k-mesh for the density of states, spin-polarised): 2.1 to 2.5 min each on 16 vCPUs (Intel Xeon)."]}}